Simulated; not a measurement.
{"formula": "Sr2TiPd4Sb3", "space_group": "P-4m2", "property": "relaxed structure and formation energy", "method": {"name": "r²SCAN", "program": "dft", "known_error": "On compounds other than oxides and halides in our tests, it missed measured formation enthalpies by 0.06 eV per atom and volumes by 1.6% on average. Its competing phases and elements may have used any of our builds. Put on one zero, their energies agreed within 0.13 meV per atom in nine of ten, but about one magnetic run in fifty ended in another state."}, "notes": ["A learned potential took the relaxation's first steps, and DFT finished it. No distortion of lower symmetry was looked for, except any that an order of spins or orbitals brings, so the crystal may be unstable against one.", "The values with spin–orbit coupling rest on a further run, with no atom moved and the spins started along c. All the others leave it out.", "The hull is built from a list of measured and predicted phases of these elements, in the same method. Most of those were relaxed by a learned potential and then loosely by DFT, which in a few left the potential's cell as it was.", "In our tests the cohesive energies of 22 transition metals missed by 0.4 eV per atom on average, and a compound carries its elements' errors in proportion.", "The states at the Fermi level are averaged over about 0.1 eV.", "A label such as Pd1 counts that element's sites, in the structure's order.", "Our list of phases has no other structure of this formula, so none was compared.", "r²SCAN can give a metal moments that are too large, or that the real one lacks, and can choose the wrong order."], "values": {"formation_energy_eV_per_atom": -0.796, "energy_above_hull_meV_per_atom": 72, "cohesive_energy_eV_per_atom": 4.03, "band_gap_eV": 0.0, "states_at_fermi_level_per_eV_per_atom": 0.5, "unenhanced_sommerfeld_coefficient_mJ_per_K2_per_mol_of_atoms": 1.19, "density_g_per_cm3": 7.48, "volume_Å3_per_atom": 22.51, "magnetic_order": "ferromagnetic", "kind_of_order_is_decided_in_this_method": true, "net_moment_μB_per_formula_unit": 1.23, "formation_energy_with_spin_orbit_eV_per_atom": -0.792, "band_gap_with_spin_orbit_eV": 0.0, "states_at_fermi_level_with_spin_orbit_per_eV_per_atom": 0.51, "dimensions_of_bonding": 3, "is_polar": false, "nearest_neighbours_Å": {"Pd–Sb": 2.66, "Ti–Pd": 2.66, "Sr–Sb": 3.4}, "neighbours": {"Sr": "6 Sb (4 at 3.40 and 2 at 3.66 Å), 8 Pd (4 at 3.49 and 4 at 3.51 Å) and 2 Ti at 3.66 Å [1 more Sb at 4.14 Å]", "Ti": "4 Pd at 2.66 Å, 4 Sb at 3.18 Å and 4 Sr at 3.66 Å [distorted cuboctahedron]", "Pd1 and Pd2": "4 Sb at 2.69 Å, 4 Pd at 3.18 Å and 4 Sr at 3.49 Å", "Pd3": "2 Ti at 2.66 Å, 3 Sb at 2.66 Å and 4 Sr at 3.51 Å", "Sb1": "4 Pd at 2.66 Å, 4 Ti at 3.18 Å and 4 Sr at 3.66 Å [distorted cuboctahedron]", "Sb2": "5 Pd (1 at 2.66 and 4 at 2.69 Å) and 4 Sr at 3.40 Å"}, "lowest_mixture_of_other_formulas": [{"formula": "SrPdSb", "space_group": "P-6m2", "share_of_atoms": 0.5, "formation_energy_eV_per_atom": -1.013, "structure_is_by_analogy": true}, {"formula": "Ti3Pd4Sb4", "space_group": "I-42m", "share_of_atoms": 0.244, "formation_energy_eV_per_atom": -0.656, "structure_is_from": "OQMD"}, {"formula": "TiPd3", "space_group": "P6_3/mmc", "share_of_atoms": 0.133, "formation_energy_eV_per_atom": -0.658, "structure_is_from": "the Materials Project"}, {"formula": "Sr3Pd4Sb4", "space_group": "Immm", "share_of_atoms": 0.122, "formation_energy_eV_per_atom": -0.929, "structure_is_from": "Alexandria"}], "energy_above_that_mixture_meV_per_atom": 72}, "structure": {"cell": {"a": 4.503, "c": 11.102}, "sites": [["Sr", "2g", 0, 0.5, 0.2602], ["Ti", "1a", 0, 0, 0], ["Pd", "1c", 0.5, 0.5, 0.5], ["Pd", "1d", 0, 0, 0.5], ["Pd", "2g", 0, 0.5, 0.8727], ["Sb", "1b", 0.5, 0.5, 0], ["Sb", "2g", 0, 0.5, 0.6327]], "relaxed_in": "r²SCAN", "before_relaxation": {"source": "a calculated one from the Alexandria database", "space_group": "P-4m2", "cell": {"a": 4.509, "c": 11.236}, "sites": [["Sr", "2g", 0, 0.5, 0.2595], ["Ti", "1a", 0, 0, 0], ["Pd", "1c", 0.5, 0.5, 0.5], ["Pd", "1d", 0, 0, 0.5], ["Pd", "2g", 0, 0.5, 0.8713], ["Sb", "1b", 0.5, 0.5, 0], ["Sb", "2g", 0, 0.5, 0.6334]]}}, "notes_on_the_results": {"notes": ["The formation energy is relative to fcc Sr (ferromagnetic in r²SCAN, unlike the real metal; the moments lower that metal by about 8 meV per Sr atom), ω-Ti (lower in r²SCAN than its usual form), fcc Pd (ferromagnetic in r²SCAN, unlike the real metal; the moments lower that metal by about 10 meV per Pd atom) and rhombohedral Sb."]}, "run_times": {"relaxation_and_ground_state": ["The learned potential PET-MAD, first guess at the structure, which DFT may not use (10 atoms): 17 s on 4 vCPUs (AMD EPYC).", "r²SCAN single point, 7 runs (10 atoms): from 14 s (196 k-points, light settings) to 37 s (288 k-points, spin-polarised, light settings) on 4 vCPUs (AMD EPYC), summing to 3.4 min.", "r²SCAN single point, 9 runs (spin-polarised): from 16 s (10 atoms, 384 k-points) to 92 s (20 atoms, 128 k-points, light settings) on 16 vCPUs, summing to 7.0 min.", "r²SCAN relaxation (10 atoms, 196 k-points, spin-polarised, 5 steps): 20 s on 16 vCPUs (AMD EPYC).", "r²SCAN single point, 2 runs (20 atoms, spin-polarised): 1.9 min (108 k-points, light settings) and 4.8 min (256 k-points) on 16 vCPUs (AMD EPYC).", "r²SCAN single point with band energies (10 atoms, 512 k-points, bands at 121 k-points, spin-polarised): 52 s on 16 vCPUs (AMD EPYC).", "r²SCAN single point with density of states (10 atoms, 147 k-points, 1,176-point k-mesh for the density of states, spin-polarised): 27 s on 16 vCPUs (AMD EPYC).", "r²SCAN+SOC single point with density of states (10 atoms, 147 k-points, 1,176-point k-mesh for the density of states): 65 s on 16 vCPUs (AMD EPYC).", "Together these used 4.6 vCPU-hours."]}}